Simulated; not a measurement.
{"material": "amorphous SiO₂/largely crystalline HfO₂ with an oxide layer of 75% Ta and 25% In", "family": "dipole layers between amorphous silica and largely crystalline hafnia", "design": {"dopant": "In", "codopant": "Ta", "share": 75}, "added_cations_1e14_per_cm2": {"In": 1.81, "Ta": 5.44}, "method": "Learned potentials made this structure. NEP89 quenched the two films, and PET-MAD relaxed them, and then, with every mass set to 25 u, melted the middle of the stack at 5000 K, held it at 3200 K for 4.5 ps, cooled it to 1400 K in 9 ps and then to 100 K, and relaxed it. r²SCAN at 500 eV (PAW, Γ point, dipole correction) then relaxed it for up to 12 steps, towards 0.12 eV/Å. Atoms tagged 0 stayed where the potentials put them, and those tagged 2 moved as one body. The undoped stacks' and crystalline oxides' values were calculated beforehand in the DFT code, with the same PAW files. A threshold shift is the vacuum step of a blank, which is the same stack with a layer of HfO₂, less this stack's.", "check_against_measurements": "This method missed its check: for six elements, differences between mean shifts were 0.32 V off, where 0.25 was allowed and predicting no change gives 0.44. That supports a large change's direction, and not its size. The other quantities are unchecked. No measured shift was compared for In.", "limits": "There is no silicon channel, gate metal or fixed charge, and the layer was put at the interface by hand. The potentials have no explicit long-range electrostatics. PET-MAD's energies favour large dipoles more than r²SCAN's do, so it probably exaggerates differences between layers. The slab's free faces can set its gap. The melt's height is fixed by an assumed volume for each oxide, which the added thickness mostly repeats.", "note": "This is one small glass. Its step scatters from glass to glass by 0.6 to 1.2 V, depending on the layer, so only the mean of many is a prediction. A state's shares are as the DFT code divides it among the atoms, and another division would give other shares.", "zero_of_the_shifts": "The blank only adds HfO₂ to HfO₂, which should shift nothing, yet its vacuum step lies 0.26 ± 0.05 V from that of the stack with no layer, for an unknown cause. So the zero of these shifts is unsure by about that much, and those from the blank were mostly more negative than the measured ones. This layer's mean shift is negative from the blank and positive from the stack with no layer, so the calculation doesn't show which way it moves a threshold.", "threshold_shift_of_all_cells_V": {"mean": -0.148, "standard_error": 0.063, "cells": 125, "mean_from_the_stack_with_no_layer": 0.108}, "r2SCAN": {"vacuum_step_hafnia_less_silica_eV": -2.197, "slab_gap_eV": 3.604, "highest_filled_state_shares": {"O": 0.96, "Si": 0.03, "Hf": 0.01, "In": 0.0, "Ta": 0.0}, "lowest_empty_state_shares": {"O": 0.36, "Si": 0.0, "Hf": 0.08, "In": 0.0, "Ta": 0.55}, "threshold_shift_V": 1.222, "largest_force_left_eV_per_angstrom": 1.489, "dopants": {"In": {"effective_coordination_number": 5.69, "oxygen_bond_angstrom": 2.146, "share_of_its_oxygens_on_Si": 0.0, "share_of_its_oxygens_on_Hf": 0.6}, "Ta": {"effective_coordination_number": 4.46, "oxygen_bond_angstrom": 1.902, "share_of_its_oxygens_on_Si": 0.21, "share_of_its_oxygens_on_Hf": 0.46}}, "Si_O_Si_bridges": 44, "oxygens_on_one_Si": 8, "O_O_bonds": 0}, "structure_from_the_learned_potentials": {"cell_angstrom": [10.5, 10.5, 30.0], "elements": "O O O O O O Si O Si Si Si O O O O O Si Si Si O O O O O O Si Si Si O O O Si O O O O Si O O O O Si O O O O Si Si O O Si Si O O Si O O O O O Si Si Si Si O O O Si O O O Si O O Hf O O Hf O Hf O O O Hf O Hf O O O O Hf O Hf Hf Hf Hf O O O O O O Hf O O O Hf O Hf O O O O Hf O O Hf Hf O O O Hf O O Hf O Hf O O O Hf Hf O O O Hf Hf O O O O Hf O O O O O O O O O In O O O O O In Ta Ta Ta Ta O O O Ta O Ta O O", "tags": "10111001101101000101001001100010000101111001000010001111001111100101010121112212222122111221211121121122211112112222121221122112211122122111222111111111111111111111111111", "positions_angstrom": [[7.738, 2.639, 9.936], [5.072, 6.774, 6.715], [5.75, 5.896, 10.015], [7.492, 4.411, 11.686], [1.625, 7.44, 12.738], [7.881, 7.636, 6.378], [1.552, 8.604, 6.72], [5.846, 8.296, 11.08], [4.211, 5.446, 10.035], [4.148, 9.952, 6.553], [8.225, 0.205, 11.972], [3.384, 6.484, 10.972], [2.979, 3.093, 6.622], [3.413, 2.072, 12.618], [3.766, 5.393, 8.445], [9.77, 1.144, 8.81], [4.413, 2.364, 6.854], [5.748, 9.031, 12.517], [8.202, 1.289, 9.213], [4.053, 4.035, 10.83], [1.189, 4.68, 8.204], [5.832, 3.13, 6.546], [0.444, 2.013, 11.994], [2.469, 7.542, 7.585], [9.342, 5.638, 5.657], [1.89, 6.266, 11.598], [3.397, 0.524, 12.122], [9.357, 4.074, 6.103], [6.7, 7.83, 8.569], [0.802, 9.751, 7.584], [1.002, 6.522, 10.244], [0.252, 5.694, 9.065], [4.373, 0.968, 6.005], [9.897, 6.681, 8.065], [2.63, 5.498, 6.122], [8.047, 6.804, 10.815], [3.447, 0.871, 9.007], [8.147, 1.788, 12.356], [0.664, 10.172, 10.334], [5.777, 2.421, 11.779], [9.68, 5.18, 12.57], [7.42, 2.819, 6.826], [1.883, 1.278, 8.824], [4.762, 4.122, 13.53], [0.444, 3.66, 6.015], [4.423, 2.023, 8.442], [1.805, 4.212, 6.747], [0.62, 0.262, 8.823], [7.129, 9.819, 12.72], [3.784, 10.035, 8.145], [9.432, 7.019, 6.524], [6.34, 7.835, 6.992], [4.504, 10.043, 12.745], [9.625, 4.881, 9.95], [6.632, 7.244, 10.108], [1.748, 4.83, 12.33], [8.34, 2.939, 5.417], [7.462, 1.465, 7.759], [3.224, 6.888, 15.116], [3.697, 0.522, 10.542], [4.453, 3.245, 12.193], [8.756, 5.366, 11.253], [5.207, 4.083, 15.098], [3.541, 6.37, 7.17], [8.438, 3.956, 7.501], [7.937, 0.108, 10.327], [2.795, 9.296, 5.847], [7.289, 2.844, 11.468], [5.598, 9.187, 6.428], [9.706, 10.214, 12.411], [0.24, 7.899, 5.981], [0.555, 0.393, 11.805], [7.734, 3.128, 22.564], [1.234, 8.54, 20.753], [2.388, 6.81, 20.482], [6.825, 9.864, 18.344], [7.733, 10.13, 22.565], [3.895, 1.375, 23.062], [0.244, 6.965, 15.397], [1.23, 6.624, 24.157], [7.778, 1.377, 24.522], [10.262, 6.626, 22.763], [10.261, 3.126, 22.765], [7.377, 3.165, 20.426], [2.525, 4.874, 24.533], [1.23, 3.124, 24.157], [8.965, 8.283, 20.859], [8.637, 3.201, 18.83], [6.453, 8.425, 20.507], [7.777, 4.876, 24.52], [6.484, 3.123, 24.151], [3.8, 8.352, 20.828], [9.147, 4.875, 23.049], [10.069, 1.74, 19.231], [2.425, 2.927, 20.412], [7.675, 10.093, 20.42], [0.084, 1.374, 24.578], [4.42, 0.763, 16.714], [8.23, 10.167, 15.329], [5.338, 1.373, 24.583], [6.65, 3.374, 15.332], [6.206, 4.869, 20.75], [1.23, 10.123, 24.158], [0.083, 4.875, 24.579], [2.484, 6.628, 22.576], [1.331, 1.117, 19.998], [4.804, 4.871, 19.256], [8.778, 4.92, 20.86], [2.585, 10.107, 20.389], [10.26, 10.124, 22.766], [9.604, 1.473, 17.159], [7.024, 7.668, 16.109], [5.008, 10.124, 22.77], [6.484, 6.623, 24.151], [2.525, 1.378, 24.534], [5.337, 8.373, 24.582], [5.058, 8.23, 19.022], [9.148, 1.375, 23.05], [4.12, 10.185, 18.937], [2.482, 3.129, 22.574], [7.735, 6.628, 22.564], [7.547, 6.567, 20.389], [3.683, 6.65, 18.942], [2.525, 8.376, 24.531], [3.897, 8.374, 23.06], [6.147, 6.475, 18.814], [5.642, 1.23, 18.26], [5.337, 4.874, 24.582], [7.776, 8.376, 24.519], [8.903, 1.536, 20.921], [10.318, 8.315, 19.239], [0.356, 3.619, 13.182], [0.083, 8.373, 24.579], [5.008, 3.124, 22.77], [6.482, 1.221, 20.23], [6.484, 10.123, 24.152], [9.148, 8.374, 23.049], [7.179, 1.54, 17.054], [3.635, 1.366, 20.982], [9.588, 8.749, 17.292], [5.009, 6.623, 22.768], [3.895, 4.874, 23.061], [2.482, 10.13, 22.575], [3.279, 3.442, 18.678], [1.922, 1.312, 17.059], [1.783, 9.381, 18.438], [5.916, 3.219, 18.811], [4.455, 8.499, 16.937], [8.876, 6.744, 18.767], [4.008, 3.567, 16.056], [5.459, 5.593, 15.648], [8.902, 6.913, 16.485], [9.358, 10.268, 19.233], [8.691, 4.838, 16.756], [9.36, 3.04, 14.707], [0.562, 3.449, 19.985], [1.541, 3.269, 14.819], [10.017, 4.895, 18.866], [2.935, 10.15, 17.064], [8.434, 10.365, 17.032], [2.182, 3.133, 16.549], [5.294, 7.439, 15.532], [2.143, 9.394, 15.481], [0.851, 6.486, 19.289], [3.412, 4.871, 20.872], [8.349, 3.07, 16.206], [1.939, 10.443, 12.546], [1.712, 7.732, 14.616], [5.515, 7.989, 13.757], [0.878, 4.105, 17.366]]}, "structure_after_r2SCAN": {"cell_angstrom": [10.5, 10.5, 30.0], "elements": "O O O O O O Si O Si Si Si O O O O O Si Si Si O O O O O O Si Si Si O O O Si O O O O Si O O O O Si O O O O Si Si O O Si Si O O Si O O O O O Si Si Si Si O O O Si O O O Si O O Hf O O Hf O Hf O O O Hf O Hf O O O O Hf O Hf Hf Hf Hf O O O O O O Hf O O O Hf O Hf O O O O Hf O O Hf Hf O O O Hf O O Hf O Hf O O O Hf Hf O O O Hf Hf O O O O Hf O O O O O O O O O In O O O O O In Ta Ta Ta Ta O O O Ta O Ta O O", "tags": "10111001101101000101001001100010000101111001000010001111001111100101010121112212222122111221211121121122211112112222121221122112211122122111222111111111111111111111111111", "positions_angstrom": [[7.805, 2.657, 9.947], [5.072, 6.774, 6.715], [5.857, 5.821, 9.969], [7.622, 4.399, 11.753], [1.749, 7.533, 12.502], [7.881, 7.636, 6.378], [1.552, 8.604, 6.72], [5.817, 8.307, 10.949], [4.303, 5.422, 9.983], [4.148, 9.952, 6.553], [8.254, 0.18, 11.965], [3.519, 6.537, 10.85], [2.979, 3.093, 6.622], [3.514, 2.1, 12.643], [3.766, 5.393, 8.445], [9.77, 1.144, 8.81], [4.413, 2.364, 6.854], [5.75, 9.013, 12.393], [8.202, 1.289, 9.213], [4.102, 4.023, 10.777], [1.189, 4.68, 8.204], [5.832, 3.13, 6.546], [0.501, 2.048, 11.901], [2.469, 7.542, 7.585], [9.342, 5.638, 5.657], [2.009, 6.351, 11.406], [3.441, 0.557, 12.113], [9.357, 4.074, 6.103], [6.7, 7.83, 8.569], [0.802, 9.751, 7.584], [1.066, 6.6, 10.114], [0.252, 5.694, 9.065], [4.373, 0.968, 6.005], [9.897, 6.681, 8.065], [2.63, 5.498, 6.122], [8.059, 6.828, 10.822], [3.447, 0.871, 9.007], [8.156, 1.749, 12.382], [0.694, 10.161, 10.32], [5.844, 2.455, 11.757], [9.794, 5.348, 12.545], [7.42, 2.819, 6.826], [1.883, 1.278, 8.824], [4.85, 4.27, 13.422], [0.444, 3.66, 6.015], [4.423, 2.023, 8.442], [1.805, 4.212, 6.747], [0.62, 0.262, 8.823], [7.153, 9.731, 12.63], [3.784, 10.035, 8.145], [9.432, 7.019, 6.524], [6.34, 7.835, 6.992], [4.551, 10.047, 12.703], [9.666, 4.892, 9.986], [6.654, 7.223, 10.076], [1.86, 4.896, 12.081], [8.34, 2.939, 5.417], [7.462, 1.465, 7.759], [3.322, 6.818, 14.904], [3.736, 0.565, 10.538], [4.525, 3.283, 12.153], [8.804, 5.422, 11.273], [5.36, 4.124, 14.956], [3.541, 6.37, 7.17], [8.438, 3.956, 7.501], [7.943, 0.116, 10.325], [2.795, 9.296, 5.847], [7.371, 2.846, 11.485], [5.598, 9.187, 6.428], [9.752, 10.225, 12.375], [0.24, 7.899, 5.981], [0.589, 0.423, 11.766], [7.84, 3.386, 22.054], [1.356, 8.784, 20.255], [2.517, 7.056, 19.967], [6.948, 10.054, 17.906], [7.84, 10.387, 22.055], [4.001, 1.633, 22.552], [0.39, 6.966, 15.157], [1.336, 6.882, 23.647], [7.884, 1.635, 24.012], [10.368, 6.884, 22.253], [10.367, 3.383, 22.255], [7.465, 3.368, 19.932], [2.631, 5.132, 24.023], [1.336, 3.382, 23.647], [9.102, 8.544, 20.367], [8.705, 3.387, 18.331], [6.603, 8.674, 20.086], [7.883, 5.134, 24.01], [6.591, 3.381, 23.642], [3.912, 8.624, 20.348], [9.254, 5.133, 22.539], [10.262, 2.011, 18.676], [2.542, 3.225, 19.932], [7.847, 10.361, 19.933], [0.19, 1.632, 24.068], [4.68, 0.755, 16.172], [8.248, 10.284, 14.901], [5.444, 1.631, 24.073], [6.88, 3.602, 15.002], [6.344, 5.12, 20.189], [1.337, 10.381, 23.648], [0.189, 5.133, 24.069], [2.59, 6.886, 22.066], [1.534, 1.411, 19.391], [4.972, 5.168, 18.671], [8.906, 5.156, 20.365], [2.695, 10.376, 19.878], [10.366, 10.382, 22.256], [9.715, 1.568, 16.658], [7.123, 7.654, 15.645], [5.114, 10.382, 22.26], [6.59, 6.881, 23.641], [2.631, 1.635, 24.024], [5.443, 8.631, 24.072], [5.222, 8.51, 18.63], [9.254, 1.632, 22.54], [4.258, 10.43, 18.456], [2.589, 3.387, 22.064], [7.841, 6.886, 22.054], [7.684, 6.817, 19.899], [3.83, 6.928, 18.467], [2.631, 8.634, 24.021], [4.003, 8.632, 22.55], [6.296, 6.773, 18.324], [5.74, 1.446, 17.76], [5.443, 5.132, 24.072], [7.883, 8.634, 24.009], [9.031, 1.776, 20.415], [10.453, 8.551, 18.756], [0.505, 3.743, 12.998], [0.189, 8.631, 24.069], [5.114, 3.382, 22.26], [6.597, 1.446, 19.73], [6.591, 10.381, 23.642], [9.254, 8.632, 22.539], [7.322, 1.732, 16.661], [3.747, 1.632, 20.476], [9.718, 8.937, 16.814], [5.115, 6.881, 22.258], [4.001, 5.132, 22.551], [2.589, 10.388, 22.065], [3.25, 3.858, 18.11], [2.156, 1.411, 16.477], [1.956, 9.576, 17.978], [5.941, 3.42, 18.342], [4.608, 8.623, 16.539], [9.023, 6.978, 18.326], [4.26, 3.278, 15.788], [5.411, 5.528, 15.856], [9.01, 7.082, 16.06], [9.527, 10.505, 18.744], [8.904, 5.033, 16.422], [9.561, 3.173, 14.437], [0.696, 3.716, 19.638], [1.723, 3.632, 14.619], [10.167, 5.09, 18.407], [3.157, 10.246, 16.571], [8.53, 10.504, 16.586], [2.339, 3.231, 16.269], [5.349, 7.358, 15.304], [2.332, 9.395, 15.088], [1.004, 6.7, 18.753], [3.573, 5.117, 20.341], [8.543, 3.243, 15.925], [1.976, 10.5, 12.52], [1.84, 7.699, 14.367], [5.475, 7.832, 13.497], [0.776, 3.8, 17.086]]}, "run_times": ["melt and quench of 2 cells with the learned potential PET-MAD, 64 runs (170 atoms): 2,376 to 5,275 s each on 4 vCPUs (AMD EPYC, Intel Xeon).", "r²SCAN relaxation, 128 runs (170 atoms): 103 to 959 s each on 16 vCPUs (AMD EPYC, Intel Xeon).", "HSE06 single point, 4 runs (170 atoms): 453 to 756 s each on 16 vCPUs (AMD EPYC, Intel Xeon)."]}